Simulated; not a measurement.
{"formula": "Ta3W", "space_group": "Cm", "property": "plasma frequency and Fermi velocity", "method": {"name": "r²SCAN", "program": "The DFT code and BoltzTraP2 26.3.1", "known_error": "In our tests on 28 metals, its plasma frequencies missed the measured ones by 13% in the median and were mostly too high, most of all in the magnets Fe and FeSn, at 1.7 and 2.6 times the measured."}, "notes": ["BoltzTraP2 interpolated the bands from 196 irreducible k-points. The sums over the Fermi surface are at 300 K, without spin–orbit coupling. The plasma frequency is Drude's, unscreened. All electrons are taken to have one mean free path λ, which isn't calculated. Correlations that make electrons heavier are left out."], "caution": "The crystal's structure or ground state is in some doubt; see the notes after the results.", "values": {"plasma_frequency_eV": 7.02, "rms_fermi_velocity_1e5_m_per_s": 5.76, "resistivity_times_mean_free_path_1e-16_ohm_m2": 6.08, "lowest_plasma_frequency_eV": 7.0, "highest_plasma_frequency_eV": 7.04, "resistivity_times_mean_free_path_along_best_axis_1e-16_ohm_m2": 6.02, "resistivity_times_mean_free_path_along_worst_axis_1e-16_ohm_m2": 6.15}, "structure": {"cell": {"a": 9.255, "b": 9.223, "c": 6.526, "beta": 90.08}, "sites": [["Ta", "2a", 0, 0, 0], ["Ta", "2a", 0.0004, 0, 0.4955], ["Ta", "2a", 0.2547, 0, 0.75], ["Ta", "2a", 0.5046, 0, 0.495], ["Ta", "4b", 0.0021, 0.253, 0.2446], ["Ta", "4b", 0.0021, 0.2533, 0.7502], ["Ta", "4b", 0.2524, 0.2527, 0.495], ["Ta", "4b", 0.2522, 0.2526, 0.9997], ["W", "2a", 0.2537, 0, 0.2456], ["W", "2a", 0.5038, 0, 0.9991], ["W", "2a", 0.7506, 0, 0.2452], ["W", "2a", 0.7509, 0, 0.7489]], "relaxed_in": "r²SCAN", "starting_structure": "a calculated one from the Alexandria database"}, "ground_state": {"method": "r²SCAN", "program": "dft", "energy_above_hull_meV_per_atom": 30, "magnetic_order": "none"}, "notes_on_the_results": {"notes": ["The plasma frequency is 7.04 eV at 12° from the normal to the bc plane, 7.01 at 12° from c and 7.00 along b, with a root mean square of 7.02. On their own k-mesh, these sums have 0.99 states per eV and atom at the Fermi level.", "The resistivity times λ is 6.02 × 10⁻¹⁶ Ω m² at 3° from c, 6.06 at 3° from the normal to the bc plane and 6.15 along b, with a harmonic mean of 6.08.", "The remaining notes are on the crystal's structure and ground state.", "The crystal lies 30 meV per atom above another structure of this formula, one from Alexandria in space group Immm."]}, "run_times": {"this_property": ["r²SCAN single point with band energies, 3 runs (16 atoms, 144 k-points): from 44 s (bands at 78 k-points) to 68 s (bands at 320 k-points) on 16 vCPUs (AMD EPYC), summing to 2.6 min.", "BoltzTraP2, band interpolation and Boltzmann transport, 2 runs (16 atoms, 16 bands): 7 s (196 irreducible k-points) and 8 s (78 irreducible k-points) on 4 vCPUs (AMD EPYC).", "Together these used 43 vCPU-minutes."]}}